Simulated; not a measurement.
{"formula": "SrPdCuIn", "space_group": "R3m", "property": "relaxed structure and formation energy", "method": {"name": "r²SCAN", "program": "dft", "known_error": "On alloys and other crystals with few anions or none in our tests, it missed measured formation enthalpies by 0.05 eV per atom and volumes by 1.5% on average. Its competing phases and elements may have used any of our builds. Put on one zero, their energies agreed within 0.13 meV per atom in nine of ten, but about one magnetic run in fifty ended in another state."}, "notes": ["A learned potential took the relaxation's first steps, and DFT finished it. No distortion of lower symmetry was looked for, except any that an order of spins or orbitals brings, so the crystal may be unstable against one.", "The hull is built from a list of measured and predicted phases of these elements, in the same method. Most of those were relaxed by a learned potential and then loosely by DFT, which in a few left the potential's cell as it was.", "In our tests the cohesive energies of 22 transition metals missed by 0.4 eV per atom on average, and a compound carries its elements' errors in proportion.", "The states at the Fermi level are averaged over about 0.1 eV.", "The formation energy is relative to fcc Sr (ferromagnetic in r²SCAN, unlike the real metal; the moments lower that metal by about 8 meV per Sr atom), fcc Pd (ferromagnetic in r²SCAN, unlike the real metal; the moments lower that metal by about 10 meV per Pd atom), fcc Cu and tetragonal In.", "Our list of phases has no other structure of this formula, so none was compared."], "values": {"formation_energy_eV_per_atom": -0.457, "energy_above_hull_meV_per_atom": 83, "cohesive_energy_eV_per_atom": 3.5, "band_gap_eV": 0.0, "states_at_fermi_level_per_eV_per_atom": 0.46, "unenhanced_sommerfeld_coefficient_mJ_per_K2_per_mol_of_atoms": 1.08, "density_g_per_cm3": 6.49, "volume_Å3_per_atom": 23.84, "magnetic_order": "none", "dimensions_of_bonding": 3, "is_polar": true, "nearest_neighbours_Å": {"Cu–In": 2.67, "Pd–In": 2.67, "Sr–Cu": 2.99}, "neighbours": {"Sr": "4 Cu (1 at 2.99 and 3 at 3.48 Å), 4 Pd (1 at 3.05 and 3 at 3.45 Å) and 6 In (3 at 3.70 and 3 at 3.75 Å)", "Pd": "3 In at 2.67 Å, 3 Cu at 2.75 Å and 4 Sr (1 at 3.05 and 3 at 3.45 Å)", "Cu": "3 In at 2.67 Å, 3 Pd at 2.75 Å and 4 Sr (1 at 2.99 and 3 at 3.48 Å)", "In": "3 Pd at 2.67 Å, 3 Cu at 2.67 Å and 6 Sr (3 at 3.70 and 3 at 3.75 Å) [distorted icosahedron]"}, "lowest_mixture_of_other_formulas": [{"formula": "SrPdIn", "space_group": "Pnma", "share_of_atoms": 0.75, "formation_energy_eV_per_atom": -0.72, "structure_is_from": "the Materials Project"}, {"formula": "Cu", "share_of_atoms": 0.25}], "energy_above_that_mixture_meV_per_atom": 83}, "structure": {"cell": {"a": 4.575, "c": 15.783}, "sites": [["Sr", "3a", 0, 0, 0], ["Pd", "3a", 0, 0, 0.1929], ["Cu", "3a", 0, 0, 0.8103], ["In", "3a", 0, 0, 0.5021]], "relaxed_in": "r²SCAN", "before_relaxation": {"source": "a calculated one from the Alexandria database", "space_group": "R3m", "cell": {"a": 4.619, "c": 15.857}, "sites": [["Sr", "3a", 0, 0, 0], ["Pd", "3a", 0, 0, 0.195], ["Cu", "3a", 0, 0, 0.8079], ["In", "3a", 0, 0, 0.5019]]}}, "notes_on_the_results": {"notes": ["No lower state came from starting with parallel spins."]}, "run_times": {"relaxation_and_ground_state": ["The learned potential PET-MAD, first guess at the structure, which DFT may not use (4 atoms): 9 s on 4 vCPUs (Intel Xeon).", "r²SCAN single point, 4 runs (4 atoms): from 10 s (108 k-points, spin-polarised) to 15 s (432 k-points, spin-polarised, light settings) on 4 vCPUs (Intel Xeon), summing to 47 s.", "r²SCAN relaxation (4 atoms, 448 k-points, 5 steps): 20 s on 4 vCPUs (Intel Xeon).", "r²SCAN relaxation (4 atoms, 2,560 k-points, 5 steps): 28 s on 16 vCPUs (Intel Xeon).", "r²SCAN single point with band energies (4 atoms, 675 k-points, bands at 208 k-points): 29 s on 4 vCPUs (Intel Xeon).", "Together these used 14 vCPU-minutes."]}}